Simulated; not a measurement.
{"formula": "V8Cr2Mn", "space_group": "C2/m", "property": "magnetic ground state among collinear orders", "method": {"name": "r²SCAN", "program": "dft", "known_error": "On metals of V to Ni other than oxides and halides in our tests, it told rightly whether a magnet has a net moment or is an antiferromagnet in 82 of 96, made strong magnets' net moments 14% too large on average, and gave moments to 13 of 22 that have no magnetic order. Its competing phases and elements may have used any of our builds. Put on one zero, their energies agreed within 0.13 meV per atom in nine of ten, but about one magnetic run in fifty ended in another state."}, "notes": ["The moments are spins alone, and a site's is that within a sphere whose radius is about 0.4 of its atom's shortest bond.", "A label such as V1 counts that element's sites, in the structure's order.", "r²SCAN puts the magnetic metals Cr, Fe and Co too low in energy beside many of their compounds, so one that has been made can seem unstable, most of all where that element is among its competing phases.", "Plain r²SCAN's moments in the antiferromagnetic metals that we tested were about right where the measured ones are large, but 1 to 2 μB too high where those are about 2 μB or less. Plain r²SCAN also gives moments, small or large, to many metals that have no magnetic order."], "caution": "Some of these results are doubtful; see the notes after them.", "structure": {"cell": {"a": 13.691, "b": 4.17, "c": 4.865, "beta": 90.36}, "sites": [["V", "4i", 0.0894, 0, 0.4429], ["V", "4i", 0.1801, 0, 0.9119], ["V", "4i", 0.3626, 0, 0.8091], ["V", "4i", 0.4544, 0, 0.2637], ["Cr", "4i", 0.273, 0, 0.3681], ["Mn", "2a", 0, 0, 0]], "relaxed_in": "r²SCAN", "starting_structure": "a calculated one from the Alexandria database"}, "values": {"magnetic_order": "antiferromagnetic", "kind_of_order_is_decided_in_this_method": true, "net_moment_μB_per_formula_unit": 0.0, "site_moments_μB": {"V1": [0.14, -0.14], "V2": [0.44, -0.44], "V3": [0.54, -0.54], "V4": [0.14, -0.14], "Cr": [1.17, -1.17]}, "list_of_orders": [{"order": "the ground state's order (spins opposed in all of the Cr–V3 pairs at 2.44 Å and all of the V2–V3 pairs at 2.53 Å)", "energy_meV_per_magnetic_atom": -3.4}, {"order": "spins opposed in all of the Cr–V3 pairs at 2.44 Å (0.3 μB on only half of the V and 0.5 μB on Cr)", "energy_meV_per_magnetic_atom": -0.8}, {"order": "no moments", "energy_meV_per_magnetic_atom": 0}]}, "ground_state": {"method": "r²SCAN", "program": "dft", "energy_above_hull_meV_per_atom": 35}, "notes_on_the_results": {"notes": ["By their coarse meshes of k-points, the list's energies can be several meV off.", "Another structure of this formula, one from Alexandria in space group C2/m too but with its atoms arranged differently, lies 19 meV per atom below the crystal.", "Spins are opposed in all of the Cr–V3 pairs at 2.46 Å and in all of the Cr–Cr pairs at 2.53 Å.", "This is the lowest state found from 24 collinear starts. The list's distances and energies, per magnetic atom, are from rougher runs with fewer k-points, on the structure relaxed from parallel spins. With the two compared states relaxed and with the full k-points, this state lies 6.0 meV per magnetic atom below the state without moments. The atoms that count as magnetic here are 1/4 of the V and all of the Cr."]}}